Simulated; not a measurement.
{"formula": "Fr5AuH4", "space_group": "Immm", "property": "spin–orbit splittings at the band edges", "method": {"name": "r²SCAN with spin–orbit coupling", "program": "dft", "known_error": "In our tests on 11 semiconductors with no atom heavier than tellurium, r²SCAN's split-off energies were typically 5% under the measured ones (in Carrier and Wei, arXiv:cond-mat/0403409), while its gaps are usually too narrow, and its spin splittings have had only one test against measurement (Sakano et al., arXiv:1205.3005)."}, "notes": ["The bands, and so the gap, were made self-consistent with spin–orbit coupling, with no atom moved.", "The crystal has an inversion, which with time reversal keeps every level twofold, so no band's spins are split.", "Coordinates of k are in the reciprocal axes of the conventional cell.", "The remaining notes are on the crystal's structure and ground state.", "Nearly all the compounds of Fr from which the hull is built are copies of like elements' compounds, so a missing competing phase is likelier than usual.", "The gap in r²SCAN+rVV10 is typically 20 to 30% too narrow, by our tests."], "structure": {"cell": {"a": 4.598, "b": 6.715, "c": 23.468}, "sites": [["Fr", "2a", 0, 0, 0], ["Fr", "4i", 0, 0, 0.1971], ["Fr", "4i", 0, 0, 0.3841], ["Au", "2d", 0.5, 0, 0.5], ["H", "4j", 0.5, 0, 0.103], ["H", "4j", 0.5, 0, 0.2931]], "relaxed_in": "r²SCAN+rVV10", "starting_structure": "a guess, made by putting other elements into another crystal's structure, with its cell estimated from like compounds, by learned potentials and a fit to DFT's volumes"}, "values": {"r²SCAN_gap_without_the_coupling_eV": 1.8, "r²SCAN_gap_with_the_coupling_eV": 1.73, "valence_top_at": "zone-boundary point k = (0.5, 0.5, 0)", "conduction_bottom_at": "zone-boundary point k = (0.5, 0.5, 0)", "valence_spin_splitting_meV": 0, "valence_spin_splitting_coefficient_α_eV_Å": 0, "conduction_spin_splitting_meV": 0, "conduction_spin_splitting_coefficient_α_eV_Å": 0}, "ground_state": {"method": "r²SCAN+rVV10", "program": "dft", "energy_above_hull_meV_per_atom": 40, "magnetic_order": "none"}, "notes_on_the_results": {"notes": ["Without the coupling, neither edge is a threefold level that lies clear of the other bands, so no split-off energy is given."]}, "run_times": {"this_property": ["r²SCAN single point, 2 runs (10 atoms): 20 s (25 k-points) and 33 s (120 k-points) on 4 vCPUs (Intel Xeon).", "r²SCAN single point with band energies, 2 runs (10 atoms, 25 k-points): 20 s (bands at 15 k-points) and 31 s (bands at 59 k-points) on 4 vCPUs (Intel Xeon).", "r²SCAN+SOC single point with band energies (10 atoms, 25 k-points, with a search for the band edges over many further k-points): 3.0 min on 16 vCPUs (Intel Xeon).", "Together these used 55 vCPU-minutes."]}}